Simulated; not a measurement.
{"formula": "Sr2RhAuAl4", "space_group": "Amm2", "property": "plasma frequency and Fermi velocity", "method": {"name": "r²SCAN", "program": "The DFT code and BoltzTraP2 26.3.1", "known_error": "In our tests on 28 metals, its plasma frequencies missed the measured ones by 13% in the median and were mostly too high, most of all in the magnets Fe and FeSn, at 1.7 and 2.6 times the measured."}, "notes": ["BoltzTraP2 interpolated the bands from 3545 irreducible k-points. The sums over the Fermi surface are at 300 K, without spin–orbit coupling. The plasma frequency is Drude's, unscreened. All electrons are taken to have one mean free path λ, which isn't calculated. Correlations that make electrons heavier are left out."], "values": {"plasma_frequency_eV": 3.79, "rms_fermi_velocity_1e5_m_per_s": 5.43, "resistivity_times_mean_free_path_1e-16_ohm_m2": 19.9, "lowest_plasma_frequency_eV": 3.17, "highest_plasma_frequency_eV": 4.44, "resistivity_times_mean_free_path_along_best_axis_1e-16_ohm_m2": 15.4, "resistivity_times_mean_free_path_along_worst_axis_1e-16_ohm_m2": 24.0}, "structure": {"cell": {"a": 7.442, "b": 4.234, "c": 11.505}, "sites": [["Sr", "2a", 0, 0, 0], ["Sr", "2b", 0.5, 0, 0.0946], ["Rh", "2a", 0, 0, 0.2652], ["Au", "2b", 0.5, 0, 0.8206], ["Al", "4c", 0.1801, 0, 0.7269], ["Al", "4c", 0.3015, 0, 0.3654]], "relaxed_in": "r²SCAN", "starting_structure": "a calculated one from the Open Quantum Materials Database"}, "ground_state": {"method": "r²SCAN", "program": "dft", "energy_above_hull_meV_per_atom": 30, "magnetic_order": "none"}, "notes_on_the_results": {"notes": ["The plasma frequency is 4.44 eV along b, 3.66 along a and 3.17 along c, with a root mean square of 3.79. On their own k-mesh, these sums have 0.42 states per eV and atom at the Fermi level.", "The resistivity times λ is 15.4 × 10⁻¹⁶ Ω m² along b, 22.7 along a and 24.0 along c, with a harmonic mean of 19.9."]}, "run_times": {"this_property": ["r²SCAN single point with band energies (8 atoms, 240 k-points, bands at 83 k-points): 31 s on 4 vCPUs (AMD EPYC).", "r²SCAN single point with band energies, 9 runs (8 atoms, 240 k-points): from 13 s (bands at 204 k-points) to 42 s (bands at 1,773 k-points) on 16 vCPUs (AMD EPYC), summing to 3.1 min.", "BoltzTraP2, band interpolation and Boltzmann transport, 4 runs (8 atoms, 5 bands): from 5 s (83 irreducible k-points) to 13 s (1,367 irreducible k-points) on 4 vCPUs (Intel Xeon), summing to 29 s.", "BoltzTraP2, band interpolation and Boltzmann transport (8 atoms, 5 bands, 3,545 irreducible k-points): 53 s on 32 vCPUs (AMD EPYC).", "Together these used 82 vCPU-minutes."]}}